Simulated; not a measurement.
{"title": "A matched pair for the selective deposition of Ru: RuCpEt(CO)₂, with Hacac as the inhibitor, on TiN(100) and on Si₃N₄", "precursor": "RuCpEt(CO)₂ [dicarbonyl(cyclopentadienyl)(ethyl)ruthenium]", "inhibitor": "Hacac [acetylacetone (enol)]", "co-reactant": "H₂ [hydrogen]", "series": ["Selective deposition: each precursor, after Hacac [acetylacetone (enol)], on two surfaces. The first is bare TiN(100), and the second is amorphous Si₃N₄ with 4.3 NH₂ and 4.3 NH per nm²", "Selective deposition: RuCpEt(CO)₂ [dicarbonyl(cyclopentadienyl)(ethyl)ruthenium], after each inhibitor, on two surfaces. The first is bare TiN(100), and the second is amorphous Si₃N₄ with 4.3 NH₂ and 4.3 NH per nm²"], "method": "Plane-wave PAW DFT, on periodic slabs. Learned potentials quenched any glass and proposed the poses and paths, and r²SCAN+rVV10 refined the lowest, so it gives the structures, bond lengths and charges. The other functionals' energies are single points on those structures, with hybrids only where the slab has a gap. A lower pose or path may exist, and only a few sorts of first reaction were searched. On a layer those were up to three sorts at what is left of the surface, and one attack on the inhibitor.", "known_errors": "Such calculations failed our test of whether they predict a measured selectivity. A kinetic rule, which we fixed beforehand, turned their energies into a call of growth on one surface, on the other, or with no selectivity. It was right for 22 of 50 published cases (44%), where always saying “no selectivity” is right for 25. Of the 25 selective cases it got 6 and had 3 backwards, and it called 9 of the other 25 selective. Where all the functionals agreed it was right for 19 of 38. On 24 further cases it got 11, as does that same guess. This tests the slabs, the energies and that rule together, and says nothing of any one energy's accuracy. The simpler comparisons of rates that are given here weren't tested themselves, and neither they nor the methods' agreement should be read as a forecast of whether or where a film grows. Each surface is one small, ideal patch, which is taken to stay as it is. A rate is that of the most reactive site that was found, however scarce, so a face with few such sites can seem as reactive as one with many. Steps, grain boundaries, dirt, later reactions, the precursor's decomposition in the gas and the growth of nuclei are left out, so a ratio of first steps' rates isn't a film's selectivity. This method's transition states missed our check against measurements: r²SCAN+rVV10 put 18 of 19, mostly of small molecules on silicon and metals, lower against the gas than experiments do, and was off by 0.38 eV on average (76% of their mean size, or 3.7 decades in a rate at 250 °C), and rev-vdW-DF2 by 0.30 eV (59%). A second check judged r²SCAN+rVV10's mean errors by pass marks that we fixed beforehand. Its measurements are mostly of small molecules, and its desorptions mostly of weakly bound ones, near 200 K. The 55 free-energy barriers to desorption from metals were 22% off, mostly too high, which passes, but is no better than guessing one value for all (rev-vdW-DF2 was 30% off, mostly too low, and misses). Without Au and Ag r²SCAN+rVV10's error is 32%, which would miss. The 31 on bare oxides and graphite were 18% off, which passes (rev-vdW-DF2 was 29% off, and misses). The 20 prefactors of desorption were 1.5 decades off, mostly too high, which only just passes, but is no better than guessing one value for all. The 16 free-energy barriers to a first reaction on metals were 26% off, mostly too low, which misses (rev-vdW-DF2 was 26% off, mostly too low, and misses). The 14 free-energy barriers to a layer's decomposition on metals were 51% off, mostly too high, which misses, and is no better than guessing one value for all (rev-vdW-DF2 was 50% off, and misses). The worst was four times too high, in a perfect layer that left its fragments no free site, and 3 more layers gave no value. The 10 chances that a precursor reacts at a collision were 4.2 decades off, too high in 8, which misses, and is no better than guessing one value for all (rev-vdW-DF2 was 4.0 decades off, too high in 8, and misses). About half of those references are our estimates from the dose that saturates a face, whereas the calculation is for its best site. The 12 chances that H₂ or CH₄ reacts at a collision with a metal were 1.6 decades off, too high in 12, which passes (rev-vdW-DF2 was 1.0 decades off, too high in 10, and passes). The 43 full layers' densities were 27% off, which misses. On metals the outcome was right for 42 of 43 molecules that react on heating, and 18 of 27 that leave whole, which misses. Another 5 of its slowest cases hadn't ended. No rate was checked for a precursor of Mo, Ru or Hf, on a native oxide, or for any precursor on a layer. The Si₃N₄ slab isn't in its lowest form. The values here count from the slab as it was prepared, unless they say otherwise.", "definitions": "Energies are electronic ones, in eV, with no zero-point term. A binding energy, a top and a reaction energy count from the surface and the molecule apart, and are negative where they lie lower. A reaction's top is its highest saddle, or what stands in for one, and its products may lie higher still. Its barrier is that top above the whole molecule's bound state, as it's given. No barrier was searched between that state and the gas or a path's start, so the desorption barrier is taken as the binding's size. A reaction's values are those of the site where its path was followed, and its product may lie lower at another. A table of the fastest reaction's rates takes each method's own fastest at each temperature. But on a layer each reaction's way in from the gas was followed too, and gives the top where it's the harder step. A layer's loss counts from the intact layer, with any co-reactant apart. It's that of one of the better-held molecules, so a weaker one may go sooner, and the last ones later. A method that has no value for it is given r²SCAN+rVV10's in the fates. Those and the uptakes are a freshly dosed layer's, before any co-reactant. A star marks what is bound to the surface, and ·H a molecule or ligand that has taken up a hydrogen.", "rates": {"about": "Rates are by transition-state theory, from each named method's energies on r²SCAN+rVV10's structures, with a value for each temperature. The spread is the range of the methods' logarithms. rev-vdW-DF2 and optB88-vdW are close kin, so their agreement shows little. Gases are ideal, with their translation, rigid rotation, symmetry number and spin. Calculated vibrations are r²SCAN+rVV10's harmonic ones, of the whole molecule and of the surface's light atoms that it engages. A small imaginary one counts as real, and any under 50 cm⁻¹ is raised to that. Estimated vibrations come from a rule of ours, which turns a gas's rigid motions into soft vibrations and is fitted to calculated ones, so their prefactors are only typical ones. On 919 calculated states, most of them outside that fit, it misses the free energy's thermal part by 12% on average (about 13-fold in a rate at 280 °C), and by far more with bulky ligands, so it's shifted to match a like calculated state where there is one. For a bulky precursor that is bonded or reacting on an insulator's layer, that shift instead comes from fits of ours to how tightly its structure is held, made on about 4,000 calculated states. With each face left out in turn, they miss those states' thermal part by 5% on average (about threefold in a rate at 250 °C). They're less sure in the most crowded states, and at a top that is no saddle. On a conductor's layer the same fits are used, and are less sure, since they were made on insulators. They're corrected there by half of their mean miss on the clean face, for that precursor or else for others. Every site is taken to cover 0.2 nm², to match the calculated one, to ignore its neighbours and to trap each molecule that strikes it while it's empty. Desorption follows from that by detailed balance. “At once” marks a constant over kT/h, about 10¹³ s⁻¹, where this theory fails and no spread is given. A reaction's rate is how fast an unreacted site is converted for good, if that were its only reaction. A product can fall back until its by-product leaves, or until a further step uses it up, which is assumed to take a second. Only the time that a site spends unreacted is counted, so a rate can exceed that step's. A layer's group that leaves as a molecule counts as lost only once it's in the gas. An H atom that splits off an arriving molecule on a metal is assumed not to return. The rate includes the wait for a molecule, so it can't exceed the collisions, and methods that all reach that limit may still differ on the barrier. Tunnelling, other conformers and a weakly bound molecule's free gliding are left out, so the spread isn't the whole error. These are single steps on an ideal face, and not rates of growth.", "celsius": [150, 250, 350], "pressures_Pa": {"inhibitor": 100, "co-reactant": 100}}, "surfaces": {"TiN(100)": {"is": "bare TiN(100)", "work_function_eV": {"r²SCAN+rVV10": 2.79}}, "Si₃N₄": {"is": "amorphous Si₃N₄ with 4.3 NH₂ and 4.3 NH per nm²", "note": "This is one patch of 1.2 nm² of one glass, whose sites differ from each other and from other patches'. Its top has tetrahedra that share an edge, which may be unusually reactive.", "slab's_band_edges_from_the_vacuum_eV": {"r²SCAN+rVV10": {"highest_filled": -4.53, "lowest_empty": -0.76}, "HSE06-D3(BJ)": {"highest_filled": -5.15, "lowest_empty": -0.75}}}}, "precursor_on_the_clean_surfaces": {"TiN(100)": {"whole_molecule": {"held_by": "4 bonds between its C and the face's Ti and 2 bonds between its O and the face's Ti", "shortest_distances_Å": {"its C to the face's Ti": 2.24, "its O to the face's Ti": 2.13}, "its_most_stretched_bond": "C–O, by 7%", "bader_charge_of_the_bound_molecule_e": -1.21, "binding_energy_eV": {"r²SCAN+rVV10": -1.76, "rev-vdW-DF2": -1.28, "optB88-vdW": -1.52, "spread": "0.48 eV (27%)"}, "vibrations": "calculated", "desorption": {"log10_prefactor_per_second_at_250_C": 19.5, "log10_rate_constant_per_second": {"r²SCAN+rVV10": [-1.1, 2.9, 5.5], "rev-vdW-DF2": [4.6, 7.5, 9.4], "optB88-vdW": [7.4]}}}, "fastest_reaction_by_r²SCAN+rVV10_at_250_C": {"equation": "RuCpEt(CO)₂ → Ru(C₅H₅)(CO)₂* + Et*", "doubts": ["Some of these results are doubtful; see the notes after them."], "sort": "scission of its Ru–Et bond", "lengths_at_its_top_Å": {"Ru–C, parting": 2.69}, "bader_charge_of_the_gas's_atoms_at_its_end_e": -1.23, "vibrations": "calculated", "log10_prefactor_per_second_at_250_C": 15.3, "notes_on_the_results": {"doubts": ["Its reaction energy is that of a lower form of the product, to which no way was calculated."]}}, "other_reactions": [{"equation": "RuCpEt(CO)₂ → RuC₉H₁₀O₂*, with new covalent bonds", "doubts": ["Some of these results are doubtful; see the notes after them."], "notes_on_the_results": {"doubts": ["At 250 °C its product mostly falls back.", "Its saddle is very loose, or another motion's."]}}, {"equation": "RuCpEt(CO)₂ → Ru(C₅H₅)Et(CO)* + CO*", "doubts": ["Some of these results are doubtful; see the notes after them."], "notes_on_the_results": {"doubts": ["At 250 °C its product mostly falls back.", "Its reaction energy is that of a lower form of the product, to which no way was calculated."]}}, {"equation": "RuCpEt(CO)₂ → C₉H₉O₂Ru* + H*, by C–H scission, with the H going to the face's N", "notes_on_the_results": {"doubts": ["At 250 °C its product mostly falls back."]}}]}, "Si₃N₄": {"doubts": ["Some of these results are doubtful; see the notes after them."], "whole_molecule": {"held_by": "no bond or hydrogen bond, going by distances", "shortest_distances_Å": {"its C to the face's H": 2.48}, "bader_charge_of_the_bound_molecule_e": -0.03, "binding_energy_eV": {"r²SCAN+rVV10": -0.81, "rev-vdW-DF2": -0.7, "optB88-vdW": -0.93, "HSE06-D3(BJ)": -0.91, "ωB97M-V": -0.87, "spread": "0.23 eV (28%)"}, "vibrations": "calculated", "desorption": {"log10_prefactor_per_second_at_250_C": 17.7, "log10_rate_constant_per_second": {"r²SCAN+rVV10": [9.3, 10.9, 12.0], "rev-vdW-DF2": [10.6, 12.0, 12.9], "optB88-vdW": [7.9, 9.8, 11.0], "HSE06-D3(BJ)": [8.2, 11.2], "ωB97M-V": [8.6, 10.4, 11.5]}}}, "fastest_reaction_by_r²SCAN+rVV10_at_250_C": {"equation": "RuCpEt(CO)₂ → RuC₉H₁₀O₂*, with new covalent bonds", "doubts": ["Some of these results are doubtful; see the notes after them."], "sort": "a reaction in which the face's Si–N bond parts", "lengths_at_its_top_Å": {"Si–N, parting": 1.85, "O–Si, forming": 2.31, "C–N, forming": 1.51}, "bader_charge_of_the_gas's_atoms_at_its_end_e": -0.51, "vibrations": "calculated", "log10_prefactor_per_second_at_250_C": 11.1, "notes_on_the_results": {"doubts": ["By r²SCAN+rVV10 at 250 °C its product mostly falls back, so its rate rests on the assumed further step, and would be higher if that is quicker."]}}, "other_reactions": [{"equation": "N–H* + RuCpEt(CO)₂ → N–RuEt(CO)₂* + CpH", "r²SCAN+rVV10": {"reaction_energy_with_the_by_product_in_the_gas_eV": 1.13}}, {"equation": "N–H* + RuCpEt(CO)₂ → N–Ru(C₅H₅)(CO)₂* + C₂H₆", "r²SCAN+rVV10": {"reaction_energy_with_the_by_product_in_the_gas_eV": 0.97, "the_same_with_the_product_settled_to_a_lower_form_which_the_rates_do_not_use_eV": 0.62}}, {"equation": "RuCpEt(CO)₂ → Ru(C₅H₅)Et(CO)* + CO", "doubts": ["Its top is the highest structure on the lowest way through all that DFT's search calculated, and may be no true saddle."], "r²SCAN+rVV10": {"reaction_energy_with_the_by_product_in_the_gas_eV": 0.75}}], "notes_on_the_results": {"doubts": ["D3's coefficients for Ru switch near these structures, by a step of about 0.13 eV for each such atom, so HSE06-D3(BJ)'s values are less sure."]}}}, "inhibitor_on_the_clean_surfaces": {"TiN(100)": {"whole_molecule": {"held_by": "2 bonds between its O and the face's Ti and 1 bond between its C and the face's Ti", "shortest_distances_Å": {"its O to the face's Ti": 1.99, "its C to the face's Ti": 2.27}, "its_most_stretched_bond": "C–O, by 14%", "bader_charge_of_the_bound_molecule_e": -1.17, "binding_energy_eV": {"r²SCAN+rVV10": -2.19, "optB88-vdW": -1.95}, "vibrations": "calculated", "desorption": {"log10_prefactor_per_second_at_250_C": 19.9, "log10_rate_constant_per_second": {"r²SCAN+rVV10": [-0.6, 2.7], "rev-vdW-DF2": [0.3, 4.1, 6.6], "optB88-vdW": [-2.6, 1.8, 4.7]}}}, "fastest_reaction_by_r²SCAN+rVV10_at_250_C": {"equation": "Hacac → acac* + H*, by O–H scission, with the H going to the face's N", "doubts": ["Some of these results are doubtful; see the notes after them."], "sort": "scission of its O–H bond at the face's N", "lengths_at_its_top_Å": {"O–H, parting": 1.14, "H–N, forming": 1.37}, "bader_charge_of_the_gas's_atoms_at_its_end_e": -0.5, "vibrations": "calculated", "log10_prefactor_per_second_at_250_C": 14.4, "notes_on_the_results": {"doubts": ["By r²SCAN+rVV10 at 250 °C its H could return within a second, so its rate holds only if that H is carried off."]}}, "other_reactions": [{"equation": "Hacac → C₅H₇O₂* + H*, by C–H scission, with the H going to the face's N", "notes_on_the_results": {"doubts": ["At 250 °C its product mostly falls back."]}}]}, "Si₃N₄": {"whole_molecule": {"held_by": "2 hydrogen bonds between its O and the face's H", "shortest_distances_Å": {"its O to the face's H": 2.11}, "bader_charge_of_the_bound_molecule_e": 0.0, "binding_energy_eV": {"r²SCAN+rVV10": -0.72, "rev-vdW-DF2": -0.67, "optB88-vdW": -0.85, "HSE06-D3(BJ)": -0.76, "ωB97M-V": -0.76, "spread": "0.18 eV (25%)"}, "vibrations": "calculated", "desorption": {"log10_prefactor_per_second_at_250_C": 17.4, "log10_rate_constant_per_second": {"r²SCAN+rVV10": [10.2, 11.6, 12.5], "rev-vdW-DF2": [10.8, 12.0, 12.9], "optB88-vdW": [8.6, 10.3, 11.4], "HSE06-D3(BJ)": [9.7, 11.2, 12.2], "ωB97M-V": [9.6, 11.1, 12.1], "spread": [2.2]}}}, "fastest_reaction_by_r²SCAN+rVV10_at_250_C": {"equation": "NH₂* + Hacac → acac* + NH₃ (one of its paths)", "doubts": ["Its top is the highest structure on the lowest way through all that DFT's search calculated, and may be no true saddle.", "Some of these results are doubtful; see the notes after them."], "sort": "condensation of its O–H with the face's N–H group", "lengths_at_its_top_Å": {"O–H, parting": 1.83, "H–N, forming": 1.02, "Si–O, forming": 1.73}, "reaction_energy_with_the_by_product_in_the_gas_eV": {"r²SCAN+rVV10": -0.43, "rev-vdW-DF2": -0.37, "optB88-vdW": -0.56, "HSE06-D3(BJ)": -0.5, "ωB97M-V": -0.58, "spread": "0.21 eV (49%)"}, "vibrations": "calculated", "log10_prefactor_per_second_at_250_C": 11.9, "notes_on_the_results": {"doubts": ["An approximate top stands in for its transition state, so its rate is rough."]}}, "other_reactions": [{"equation": "Hacac → acac* + H*, by O–H scission, opening one of the face's Si–N bonds", "notes_on_the_results": {"doubts": ["At 250 °C its product mostly falls back."]}}, {"equation": "NH₂* + Hacac → acac* + NH₃ (one of its paths)", "r²SCAN+rVV10": {"reaction_energy_with_the_by_product_in_the_gas_eV": -0.04, "the_same_with_the_product_settled_to_a_lower_form_which_the_rates_do_not_use_eV": -0.2}}]}}, "inhibitor_layers": {"TiN(100)": {"form": "a layer of C₅H₇O₂ from Hacac, held by O–Ti bonds (Hacac → C₅H₇O₂* + ½ H₂)", "doubts": ["Some of these results are doubtful; see the notes after them."], "molecules_in_the_cell": 6, "molecules_per_nm2": 3.4, "height_Å": 5.0, "bonds_to_the_face": {"O–Ti": {"for_each_molecule": 2.0, "mean_Å": 1.98}}, "share_of_the_face_hidden_from_above": 0.95, "widest_opening_from_above_Å": 0.7, "widest_opening_with_one_missing_Å": 2.2, "energy_of_adding_the_first_eV": {"r²SCAN+rVV10": -2.22, "rev-vdW-DF2": -1.87, "optB88-vdW": -2.12, "spread": "0.35 eV (16%)"}, "loss_by_H₂": {"equation": "C₅H₇O₂* + H₂ → Hacac + H*", "note": "In r²SCAN+rVV10 its top is crossed far faster than this, and the rate is set by the escape of what leaves.", "reaction_energy_with_the_by_product_adsorbed_eV": {"r²SCAN+rVV10": 0.97, "rev-vdW-DF2": 1.17, "optB88-vdW": 1.17, "spread": "0.20 eV (21%)"}, "reaction_energy_with_the_by_product_in_the_gas_eV": {"r²SCAN+rVV10": 2.23, "rev-vdW-DF2": 1.91, "optB88-vdW": 2.25, "spread": "0.34 eV (15%)"}, "vibrations": "calculated", "log10_rate_per_molecule_per_second": {"r²SCAN+rVV10": [-16.7, -11.6, -8.1], "rev-vdW-DF2": [-12.9, -9.2, -7.2], "optB88-vdW": [-16.9, -11.8, -8.3], "spread": [4.0, 2.6, 1.1]}}, "notes_on_the_results": {"doubts": ["The program warned of the cell with 3 molecules (density in vacuum).", "The program warned of the cell with 4 molecules (density in vacuum).", "The program warned of the cell with 5 molecules (density in vacuum).", "The program warned of the cell with 7 molecules (density in vacuum).", "The program warned of the layer with a hole (density in vacuum)."]}}, "Si₃N₄": {"form": "a layer of C₅H₇O₂ from Hacac, held by O–Si bonds, in place of some of the face's NH₂ (Hacac + NH₂* → C₅H₇O₂* + NH₃)", "molecules_in_the_cell": 4, "molecules_per_nm2": 3.4, "height_Å": 4.0, "bonds_to_the_face": {"O–Si": {"for_each_molecule": 1.0, "mean_Å": 1.68}}, "hydrogen_bonds": {"the face's N–H to its O": {"for_each_molecule": 1.0, "mean_Å": 2.02}}, "share_of_the_face_hidden_from_above": 0.93, "widest_opening_from_above_Å": 1.2, "widest_opening_with_one_missing_Å": 3.9, "face's_protons_left_in_the_cell": {"N–H": 7}, "energy_of_adding_the_first_eV": {"r²SCAN+rVV10": -0.43, "rev-vdW-DF2": -0.37, "optB88-vdW": -0.56, "HSE06-D3(BJ)": -0.5, "ωB97M-V": -0.58, "spread": "0.21 eV (49%)"}, "notes_on_the_results": {"doubts": ["By r²SCAN+rVV10 this form wouldn't be taken up in 100 s at 100 Pa and then stay for a second, between 100 and 300 °C, so the layer may not form."]}}}, "precursor_on_a_full_layer": {"TiN(100)": {"cell": "1.78 nm², with 244 atoms in the slab and its layer, 2×2 k-points and a cutoff of 540 eV", "not_searched": ["The clean face's reaction RuCpEt(CO)₂ → C₉H₉O₂Ru* + H*, by C–H scission, with the H going to the face's N wasn't searched here.", "The clean face's reaction RuCpEt(CO)₂ → RuC₉H₁₀O₂*, with new covalent bonds wasn't searched here."], "whole_molecule": {"held_by": "no bond or hydrogen bond, going by distances", "shortest_distances_Å": {"its H to an inhibitor's H": 2.13}, "height_of_its_Ru_above_the_undisturbed_layer's_highest_heavy_atom_Å": 3.3, "bader_charge_of_the_bound_molecule_e": -0.02, "binding_energy_eV": {"r²SCAN+rVV10": -0.54, "rev-vdW-DF2": -0.44, "optB88-vdW": -0.66, "spread": "0.22 eV (41%)"}, "vibrations": "estimated", "desorption": {"log10_rate_constant_per_second": {"r²SCAN+rVV10": [12.8, "at once", "at once"], "rev-vdW-DF2": ["at once", "at once", "at once"], "optB88-vdW": [11.4, 12.7, "at once"]}}}}, "Si₃N₄": "It isn't given here, since this layer isn't shown to stay at any of these temperatures, by any of the methods."}, "precursor_on_a_layer_with_one_molecule_missing": {"TiN(100)": {"cell": "1.78 nm², with 230 atoms in the slab and its layer, 2×2 k-points and a cutoff of 540 eV", "not_searched": ["The clean face's reaction RuCpEt(CO)₂ → C₉H₉O₂Ru* + H*, by C–H scission, with the H going to the face's N wasn't searched here.", "The clean face's reaction RuCpEt(CO)₂ → RuC₉H₁₀O₂*, with new covalent bonds wasn't searched here."], "whole_molecule": {"held_by": "no bond or hydrogen bond, going by distances", "shortest_distances_Å": {"its O to the face's Ti": 3.47}, "height_of_its_Ru_above_the_undisturbed_layer's_highest_heavy_atom_Å": 2.1, "bader_charge_of_the_bound_molecule_e": -0.02, "binding_energy_eV": {"r²SCAN+rVV10": -0.5, "rev-vdW-DF2": -0.33, "optB88-vdW": -0.6, "spread": "0.27 eV (54%)"}, "vibrations": "estimated", "desorption": {"log10_rate_constant_per_second": {"r²SCAN+rVV10": ["at once", "at once", "at once"], "rev-vdW-DF2": ["at once", "at once", "at once"], "optB88-vdW": [12.1, "at once", "at once"]}}}, "fastest_reaction_by_r²SCAN+rVV10_at_250_C": {"equation": "RuCpEt(CO)₂ → Ru(C₅H₅)(CO)₂* + Et*", "doubts": ["Some of these results are doubtful; see the notes after them."], "sort": "scission of its Ru–Et bond", "lengths_at_its_top_Å": {"Ru–C, parting": 2.77}, "reaction_energy_eV": {"r²SCAN+rVV10": -1.11, "rev-vdW-DF2": -0.47, "optB88-vdW": -0.94, "spread": "0.64 eV (58%)"}, "vibrations": "estimated", "log10_prefactor_per_second_at_250_C": 10.7, "notes_on_the_results": {"doubts": ["The single point of the reaction's top lies 0.06 eV below the run that made its structure, so the two are probably in different electronic states."]}}, "other_reactions": [{"equation": "RuCpEt(CO)₂ → Ru(C₅H₅)Et(CO)* + CO*", "doubts": ["Some of these results are doubtful; see the notes after them."], "r²SCAN+rVV10": {"reaction_energy_eV": 0.8}, "notes_on_the_results": {"doubts": ["At 250 °C its product mostly falls back.", "Its saddle wasn't followed down to the reactants and the products."]}}]}, "Si₃N₄": "It isn't given here, since this layer isn't shown to stay at any of these temperatures, by any of the methods."}, "comparison": {"about": "These are calculated steps on ideal slabs, and no forecast of whether or where a film grows, even where the methods agree. A rule that we built on such steps called 22 of 50 published cases of selective deposition rightly (44%), where always saying “no selectivity” gets 25. What follows comes from the same states as the rates above. The precursor's uptake is how often an empty site gains it for at least a second. Where the bound molecule stays that long, every collision is assumed to count, less any that a calculated saddle before that state turns back. Otherwise it's the collisions times the chance of its likeliest reaction that leaves its central atom there. It has a range where a product can fall back or carry that atom off, or where the whole molecule, if it ignored its neighbours, would fill most sites but leaves within a second, as the further step that uses that state up takes a second or no time. Where r²SCAN+rVV10 has a by-product leave within that second, its calculated exit is the further step, and gives no range. By our own criterion the inhibitor stays where a lone molecule takes the layer's form within 100 s at 100 Pa, and then can't return to the gas within a second. A form that loses an H to a metal, or an acidic one to a bare metallic nitride's N or a metal's adsorbed O (whose hop to the metal is assumed), stays instead unless it's over 0.2 eV uphill in free energy, with that H adsorbed or gone as H₂ at 0.1 Pa, and always where we lack the H's energy. The layer is then taken to be complete, unless heat removes one of its molecules, or takes one over the top of a scission on a metal (other than a β hydrogen's), within a second, which may only thin it, and the precursor then has no rate. Nor has it where a form that wouldn't last crosses such a top, or loses one of two fragments other than H, sooner than it returns to the gas. Otherwise, where no form stays the surface is taken to be clean, though a few molecules may still break there, and where only another form does, whose layer wasn't calculated, the precursor has no rate. A layer is full by our own cut-off on what a further molecule gains, and a missing molecule's site is as it was before the inhibitor came. Further bonds, cross-links and reactions of a molecule's leftover ligands are left out, and only a few sorts of loss were searched. A form that has given off a by-product is assumed not to return, though on a hydroxylated oxide it might, by taking a neighbouring OH's proton.", "the_inhibitor's_fate": {"TiN(100)": {"note": "These leave out its decomposition, which has no calculated rate.", "r²SCAN+rVV10": ["stays unless it decomposes", "stays unless it decomposes", "stays unless it decomposes"], "rev-vdW-DF2": ["stays unless it decomposes", "stays unless it decomposes", "stays unless it decomposes"], "optB88-vdW": ["stays unless it decomposes", "stays unless it decomposes", "stays unless it decomposes"]}, "Si₃N₄": {"r²SCAN+rVV10": ["reacts too slowly to stay", "reacts too slowly to stay", "reacts too slowly to stay"], "rev-vdW-DF2": ["reacts too slowly to stay", "reacts too slowly to stay", "reacts too slowly to stay"], "optB88-vdW": ["reacts too slowly to stay", "reacts too slowly to stay", "reacts too slowly to stay"], "HSE06-D3(BJ)": ["reacts too slowly to stay", "reacts too slowly to stay", "reacts too slowly to stay"], "ωB97M-V": ["reacts too slowly to stay", "reacts too slowly to stay", "reacts too slowly to stay"]}}, "log10_of_the_precursor's_uptake_on_TiN(100)_over_that_on_Si₃N₄": {"without the inhibitor": {"r²SCAN+rVV10": [11.9, "10.4 to 11.8", "8.4 to 12.1"], "rev-vdW-DF2": ["8.5 to 10.5", "7.1 to 10.6", "6.0 to 8.1"], "optB88-vdW": ["9.4 to 10.5", "7.9 to 9.7", "6.9 to 8.2"], "spread": [3.4, 3.3, 4.0]}}, "at_250_C": {"the inhibitor": "By r²SCAN+rVV10, on TiN(100) the inhibitor stays unless it decomposes, and on Si₃N₄ it reacts too slowly to stay. On TiN(100) the layer's form lasts only if the H that it loses is carried off. On TiN(100) no rate is given for the layer's loss by heat. On Si₃N₄ the inhibitor would react in about 10^4.3 s, so a longer dose or a slightly lower barrier would leave some of it. On Si₃N₄ the inhibitor's own barrier is rough, as its top is no saddle.", "without the inhibitor": "By r²SCAN+rVV10, on TiN(100) the precursor is taken up by reacting (RuCpEt(CO)₂ → Ru(C₅H₅)(CO)₂* + Et*), at about 10^3 s⁻¹, or at about 10^4 s⁻¹ if the whole molecule, which fills most sites but leaves within a second, is used up at once. On TiN(100) that uptake is an empty site's, but most sites hold the whole molecule, and so react at about 10^1 s⁻¹. On Si₃N₄ the precursor is taken up by reacting (RuCpEt(CO)₂ → RuC₉H₁₀O₂*, with new covalent bonds), at about 10^-8 s⁻¹. Its calculated uptake is at least tenfold faster on TiN(100) by all 3 methods."}}, "run_times": {"about": "Measured hours of all the calculations that this pair draws on, most of which other records share. A card is a GPU.", "programs": ["dft", "dft", "PET-MAD-S 1.6.0", "simple-dftd3 1.7"], "r²SCAN+rVV10": {"core_hours": 2927.68, "card_hours": 1.16}, "rev-vdW-DF2": {"core_hours": 235.23}, "optB88-vdW": {"core_hours": 228.14}, "HSE06-D3(BJ)": {"core_hours": 8.27, "card_hours": 0.17}, "ωB97M-V": {"core_hours": 26.88, "card_hours": 0.31}, "searches, and other runs": {"core_hours": 943.66, "card_hours": 0.37}}}